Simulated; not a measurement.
{"step": "HCl* + O* → OH* + Cl*", "face": "CoAl(110)", "about": "Part of a network of reactions for the thermal atomic layer deposition of CoAl on itself. The slab was cut from the crystal at rev-vdW-DF2's lattice (a = 2.839 Å), and is 6.2 Å thick, with its lowest 50% of atoms held and Al and Co outermost. It's the face that NiAl and RhAl have lowest in rev-vdW-DF2, and its surface energy is 5% above that of CoAl's own lowest, (210), at the middle of the film's range of chemical potentials. In rev-vdW-DF2's tests of this slab with Cl, CO and an adatom, a finer k-mesh than the energies' moved an energy of adsorption by up to 0.02 eV (0.8%), a wider cell (where the site was the same) by 0.006 eV (0.3%), and more held layers by 0.04 eV (1.9%), where the percentages are of those energies' mean size. The clean slab has no moment in rev-vdW-DF2, but r²SCAN+rVV10 has a magnetic state that is 41 meV an atom lower, which isn't used.", "method": "Plane-wave PAW DFT in our DFT code. rev-vdW-DF2 made the structures and vibrations, from starts that learned potentials proposed, and r²SCAN+rVV10, optB88-vdW and RPBE are single points on those structures. optB88-vdW is close kin to rev-vdW-DF2, so their agreement shows little, and RPBE has no dispersion, so it binds large fragments too weakly. A star marks what is adsorbed. Each fragment is alone in its cell on a clean face, where a film that grows is crowded and rough. Energies are electronic, with no zero-point energy unless they say so. The slab is Al32Co32, with its lowest 32 atoms held, in a cell of 0.91 nm² by 22.5 Å, with a dipole correction. Its k-mesh is 2×2 shifted for structures and 3×3 shifted for energies, which are extrapolated from a Gaussian smearing of 0.2 eV. Each energy had a search for lower electronic states. rev-vdW-DF2's also tested for a magnet, and the other methods have spin only where it found one. Wavenumbers are with the slab held still, so by the reduced mass the stretch of a bond to one of its atoms is too low, by up to about half where that atom is much the lighter. Reactants and products are each at their lowest found, and apart, from runs that aren't among those timed here. Atoms count as bonded within 1.22 times the sum of their covalent radii plus 0.1 Å, and hollows of different stacking aren't told apart.", "search": "The learned potential PET-MAD began 18 scans and 40 guesses with the bonds half made, and refined the lowest, which it also tried at 24 other places. Another learned potential climbed from 32 copies of the lowest tops. DFT tried 3 of the lowest paths, and a lower one may exist. Moves between sites and conformers are taken to be faster than the step. One calculator jumped between all these structures, which is the likely cause of any warning on its trajectory's energy.", "known_errors": ["Against 15 barriers of small molecules on Ru, Rh, Ir and NiAl, derived from measurements (three are those of functionals that match molecular beams, one of them RPBE), the mean absolute error was 0.41 eV (46% of the mean size) in rev-vdW-DF2, 0.50 (55%) in r²SCAN+rVV10, 0.35 (39%) in optB88-vdW and 0.16 (18%) in RPBE. On average rev-vdW-DF2 put the 7 from the gas 0.56 eV (77%) too low, the 5 splittings on the surface 0.29 eV (31%) too low and the 3 recombinations 0.28 eV (22%) too high. In rev-vdW-DF2, 29 differences between them of over 0.2 eV (0.87 on average) were 58% off, and 86% had the right sign. So rev-vdW-DF2 missed our pass mark (0.2 eV and 25%, with differences under 50% off and 85% right in sign). RPBE met it. Trends between faces are barely tested. No measured case had a halogen, a precursor or a large ligand, or was on Mo or a silicide.", "A random 162 steps were searched again on PET-MAD alone, about three times as hard and from another seed. In rev-vdW-DF2 its top was over 0.1 eV lower (about 14% of a typical barrier) in 24, and that much higher in 11. Only 10 of the lower ones were converged saddles that lead to the products, and those were at most 0.5 eV lower.", "As a test of the program alone, VASP made r²SCAN+rVV10 single points on the same structures for 1099 steps of smaller fragments without spin. Its barriers differed from our DFT code's by a mean 0.004 eV (0.6% of their mean size), and by at most 0.03."], "outcome": "The top is a saddle that was converged on DFT's forces, with a negative curvature along its mode. DFT relaxations from its two sides gave the structures before and after it. Those could stop at 0.05 eV/Å, so either may be a shelf and no true minimum.", "top_above_the_reactants_eV": {"rev-vdW-DF2": -0.02, "r²SCAN+rVV10": -0.18, "optB88-vdW": 0.01, "RPBE": 0.18, "range": "0.36 eV, of values near zero (0.19 eV without RPBE)"}, "reaction_energy_eV": {"rev-vdW-DF2": -1.38, "r²SCAN+rVV10": -1.71, "optB88-vdW": -1.26, "RPBE": -1.02, "range": "0.69 eV, 51% of their mean size (0.45 eV without RPBE)", "signs": "agree"}, "rates": {"about": "By transition-state theory, at kT/h over the highest in free energy of the top and the two sides, with no tunnelling, diffusion or count of equivalent paths. Where two fragments meet, a constant is per site, and is to be multiplied by both coverages. The adsorbate's atoms vibrate harmonically on a rigid slab, with imaginary modes and those under 50 cm⁻¹ raised to that, which understates the entropy of what is loosely bound.", "°C": [200, 300, 400], "forward": {"rev-vdW-DF2_zero_point_change_to_the_top_eV": 0.02, "rev-vdW-DF2_prefactor_over_the_top_at_300_°C_per_s": "9.0e+11", "log10_rate_constant_per_s": {"rev-vdW-DF2": [11.9, 11.9, 11.9], "r²SCAN+rVV10": [13.0, 13.1, 13.1], "optB88-vdW": [11.6, 11.6, 11.7], "RPBE": [9.8, 10.1, 10.4], "range": [3.2, 3.0, 2.7], "range_without_RPBE": [1.4, 1.5, 1.4]}}, "backward": {"rev-vdW-DF2_zero_point_change_to_the_top_eV": -0.1, "rev-vdW-DF2_prefactor_over_the_top_at_300_°C_per_s": "2.3e+13", "log10_rate_constant_per_s": {"rev-vdW-DF2": [-0.1, 2.3, 4.0], "r²SCAN+rVV10": [-2.5, 0.6, 2.7], "optB88-vdW": [0.8, 3.1, 4.6], "RPBE": [1.6, 3.7, 5.2], "range": [4.1, 3.1, 2.5], "range_without_RPBE": [3.3, 2.5, 1.9]}}}, "in_rev-vdW-DF2": {"apart": {"HCl*": "no bond to the slab", "O*": "O to 2 Al and 1 Co", "Cl*": "Cl to 1 Al and 2 Co", "OH*": "O to 1 Al and 2 Co"}, "along_the_path": {"before": {"eV_against_the_top_on_the_structures_mesh": -0.01, "parting_Cl1–H2_Å": 1.31, "forming_H2–O3_Å": 2.82, "bonded": "Cl to 1 Co; O to 2 Al and 1 Co"}, "top": {"eV_against_the_top_on_the_structures_mesh": 0.0, "parting_Cl1–H2_Å": 1.32, "forming_H2–O3_Å": 2.16, "bonded": "Cl to 1 Co; O to 2 Al and 1 Co"}, "after": {"eV_against_the_top_on_the_structures_mesh": -1.2, "parting_Cl1–H2_Å": 3.03, "forming_H2–O3_Å": 0.98, "bonded": "Cl to 2 Al and 1 Co; O to 2 Al and 1 Co"}}, "at_the_top": {"bonds_to_the_slab_Å": {"Cl1–Co(s)": [2.44], "O3–Al(s)": [1.81, 1.83], "O3–Co(s)": [2.19]}, "own_bonds_Å": {"Cl1–H2": 1.32}, "bader_charge_e": -1.49, "bader_charges_e": {"Cl1": -0.32, "H2": 0.33, "O3": -1.51}, "work_function_eV": {"clean": 5.0, "with_it": 4.69}, "d_band_centre_of_the_bonded_atoms_when_clean_eV": -0.72, "largest_move_of_a_slab_atom_Å": 0.14, "wavenumbers_cm-1": "81i 62 74 128 376 444 504 609 2436", "structure_Å": "Cl1 0.00 0.00 2.31; H2 1.24 0.48 2.31; O3 2.96 0.73 1.04; Co(s) -0.44 -0.19 -0.08; Al(s) 3.64 2.11 0.06; Al(s) 2.02 -0.29 -0.12; Co(s) 4.49 -0.26 -0.18"}}, "notes": ["In r²SCAN+rVV10 the top lies below the reactants or the products, so the barrier is only the rise to the higher of those."], "run_times": ["a search for a fragment's poses with the learned potential PET-MAD (66 atoms): 126 s on 16 vCPUs (AMD EPYC).", "a search for a step's saddles with the learned potential PET-MAD (67 atoms): 740 s on 16 vCPUs (AMD EPYC).", "rev-vdW-DF2 search for a saddle and its ends in our DFT code, with the learned potential PET-MAD choosing the steps, 2 runs (67 atoms): 170 to 673 s each on 16 vCPUs (AMD EPYC).", "rev-vdW-DF2 relaxation of a slab in our DFT code (64 atoms): 17 s on 16 vCPUs (AMD EPYC).", "rev-vdW-DF2 single point on a slab in our DFT code, with a search for lower electronic states, 3 runs (64 to 67 atoms): 11 to 378 s each on 16 vCPUs (AMD EPYC).", "r²SCAN+rVV10 single point on a slab in our DFT code, with a search for lower electronic states, 2 runs (64 to 67 atoms): 62 to 76 s each on 16 vCPUs (AMD EPYC).", "optB88-vdW single point on a slab in our DFT code, with a search for lower electronic states, 2 runs (64 to 67 atoms): 23 to 56 s each on 16 vCPUs (AMD EPYC, Intel Xeon).", "RPBE single point on a slab in our DFT code, with a search for lower electronic states, 2 runs (64 to 67 atoms): 15 to 30 s each on 16 vCPUs (AMD EPYC).", "searches for saddles and their ends with a learned potential, and not DFT (67 atoms): 6 s on one shared H100.", "rev-vdW-DF2 force constants of an adsorbate by finite differences in our DFT code (67 atoms): 155 s on 16 vCPUs (Intel Xeon)."]}